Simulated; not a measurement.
{"formula": "Ta2Mn3Ni", "space_group": "R-3m", "property": "plasma frequency and Fermi velocity", "method": {"name": "r²SCAN", "program": "The DFT code and BoltzTraP2 26.3.1", "known_error": "In our tests on 28 metals, its plasma frequencies missed the measured ones by 13% in the median and were mostly too high, most of all in the magnets Fe and FeSn, at 1.7 and 2.6 times the measured."}, "notes": ["BoltzTraP2 interpolated the bands from 2660 irreducible k-points. The sums over the Fermi surface are at 300 K, without spin–orbit coupling, averaged over magnetic domains. The plasma frequency is Drude's, unscreened. All electrons are taken to have one mean free path λ, which isn't calculated. Correlations that make electrons heavier are left out.", "These are the figures of the magnetic order that is given, and can change much with that order.", "The remaining notes are on the crystal's structure and ground state.", "r²SCAN can give a metal moments that are too large, or that the real one lacks, and can choose the wrong order."], "caution": "The crystal's structure or ground state is in some doubt; see the notes after the results.", "structure": {"cell": {"a": 4.931, "c": 11.923}, "sites": [["Ta", "6c", 0, 0, 0.3758], ["Mn", "9d", 0.5, 0, 0.5], ["Ni", "3a", 0, 0, 0]], "relaxed_in": "r²SCAN", "starting_structure": "a calculated one from the Alexandria database"}, "values": {"plasma_frequency_eV": 2.19, "rms_fermi_velocity_1e5_m_per_s": 1.73, "resistivity_times_mean_free_path_1e-16_ohm_m2": 19.4, "lowest_plasma_frequency_eV": 2.14, "highest_plasma_frequency_eV": 2.22, "resistivity_times_mean_free_path_along_best_axis_1e-16_ohm_m2": 19.1, "resistivity_times_mean_free_path_along_worst_axis_1e-16_ohm_m2": 20.2}, "ground_state": {"method": "r²SCAN", "program": "dft", "energy_above_hull_meV_per_atom": 63, "magnetic_order": "antiferromagnetic"}, "notes_on_the_results": {"notes": ["The plasma frequency is 2.22 eV in the ab plane and 2.14 along c, with a root mean square of 2.19. On their own k-mesh, these sums have 0.85 states per eV and atom at the Fermi level.", "The resistivity times λ is 19.1 × 10⁻¹⁶ Ω m² in the ab plane and 20.2 along c, with a harmonic mean of 19.4.", "The remaining notes are on the crystal's structure and ground state.", "A non-collinear magnetic order, of which none was calculated, is likely to be lower.", "In its magnetic order, a distortion strains the crystal by up to 1.7%, which is averaged out in the structure that is given."]}, "run_times": {"this_property": ["r²SCAN single point with band energies, 13 runs (12 atoms, 500 k-points, spin-polarised): from 37 s (bands at 352 k-points) to 62 s (bands at 320 k-points) on 16 vCPUs (AMD EPYC), summing to 10 min.", "BoltzTraP2, band interpolation and Boltzmann transport, 4 runs (12 atoms, 20 bands): from 6 s (132 irreducible k-points) to 37 s (2,660 irreducible k-points) on 4 vCPUs (AMD EPYC), summing to 57 s.", "Together these used 2.8 vCPU-hours."]}}